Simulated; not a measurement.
{"material": "amorphous Ti₅₁Pb₄₀Nb₉ oxide", "nominal_atomic_percent": {"Nb": 3.4, "O": 62.19, "Pb": 15.12, "Ti": 19.28}, "how_its_cells_were_made": "The learned potential PET-MAD-S 1.6 cooled 6 melts of about 100 atoms (starting temperature 3200 to 3900 K) at 69 to 85 K/ps, with its pressure corrected to DFT's, to 45% of their starting temperature, and then to 300 K in a few ps. VASP, in r²SCAN+rVV10 without spin, then relaxed each glass's atoms and volume at 0 K. Springs kept the hot anions from pairing. So fast a quench leaves more disorder than a real glass has, and the composition may really crystallise or unmix.", "cell": "Number 4 of 6. One cell's values scatter about the glass's.", "atoms_in_the_cell": {"Nb": 4, "O": 63, "Pb": 15, "Ti": 19}, "structure": {"method": "A learned potential's quench, last relaxed in r²SCAN+rVV10 by our DFT code.", "cubic_cell_side_angstrom": 11.324, "positions_angstrom": {"Nb": [[10.75, 2.82, 8.96], [6.17, 3.82, 2.97], [0.58, 10.61, 7.37], [2.97, 2.82, 4.4]], "O": [[4.15, 4.6, 7.76], [3.83, 1.39, 3.64], [5.95, 2.21, 1.71], [6.23, 11.23, 4.81], [9.39, 6.89, 11.01], [1.02, 6.57, 0.04], [6.61, 7.52, 10.57], [10.89, 3.54, 7.03], [9.99, 10.9, 10.22], [8.31, 7.28, 8.45], [7.21, 11.08, 2.54], [3.55, 7.09, 6.66], [4.72, 3.99, 4.32], [3.07, 9.41, 0.55], [10.69, 0.94, 8.06], [8.41, 3.07, 8.64], [10.0, 2.36, 10.6], [5.4, 0.73, 8.22], [5.13, 4.43, 1.44], [7.67, 9.05, 5.68], [0.79, 6.01, 6.65], [10.38, 4.61, 1.08], [5.83, 5.71, 5.94], [1.54, 0.22, 11.14], [1.1, 2.6, 4.74], [10.11, 7.12, 2.41], [1.91, 5.69, 8.97], [5.15, 8.46, 4.75], [1.0, 9.17, 8.42], [5.55, 6.04, 3.3], [2.14, 0.24, 7.59], [9.79, 7.45, 6.24], [7.56, 0.66, 9.67], [5.41, 10.29, 10.59], [2.68, 3.96, 2.81], [10.49, 0.52, 1.49], [3.8, 7.22, 9.94], [9.73, 9.77, 3.39], [1.77, 10.84, 2.46], [3.56, 1.65, 0.53], [6.48, 3.01, 6.89], [10.3, 4.71, 9.3], [3.89, 2.41, 6.12], [7.92, 0.82, 7.27], [1.18, 2.78, 9.46], [0.69, 10.01, 5.63], [8.3, 9.36, 0.44], [3.07, 6.6, 3.89], [4.66, 10.89, 2.06], [7.89, 9.66, 8.89], [9.87, 9.98, 7.44], [3.34, 4.19, 10.92], [11.06, 9.11, 0.94], [8.81, 0.32, 4.74], [8.8, 2.93, 5.35], [3.31, 6.49, 1.19], [5.85, 2.84, 10.07], [7.67, 8.52, 2.93], [10.82, 5.0, 4.45], [2.47, 4.48, 5.75], [5.32, 9.27, 7.96], [6.63, 2.27, 4.04], [7.87, 4.52, 2.87]], "Pb": [[1.38, 2.68, 0.42], [1.79, 8.28, 1.98], [11.16, 6.79, 8.73], [5.61, 6.92, 8.42], [0.22, 7.49, 4.94], [8.31, 0.71, 0.61], [4.49, 10.27, 6.0], [5.67, 8.87, 1.13], [8.6, 4.33, 10.77], [8.68, 4.57, 6.93], [3.33, 1.99, 8.38], [3.16, 9.44, 9.52], [7.72, 6.72, 4.24], [9.87, 3.39, 3.2], [11.24, 0.19, 3.85]], "Ti": [[7.83, 10.15, 4.12], [6.16, 10.56, 9.04], [9.1, 11.29, 8.59], [5.06, 3.97, 6.3], [4.73, 3.01, 0.21], [2.97, 11.15, 1.21], [9.35, 8.77, 1.94], [6.83, 2.07, 8.62], [11.23, 10.82, 0.24], [4.58, 6.86, 4.97], [3.77, 5.49, 2.59], [5.69, 0.71, 3.06], [7.71, 1.53, 5.53], [10.68, 6.32, 0.83], [2.63, 5.67, 7.25], [2.75, 5.96, 10.68], [0.55, 4.24, 5.7], [8.17, 8.15, 10.22], [8.7, 8.56, 7.12]]}}, "density": {"method": "The volume that VASP's r²SCAN+rVV10 gave after the learned potential's quench.", "known_error": "It was 4% from the measured density (root mean square) in 45 oxide glasses and dense films.", "g_per_cm3": 6.17}, "thermal_conductivity": {"method": "Calculated by the harmonic theory of Allen and Feldman, in r²SCAN+rVV10 without spin, by our plane-wave PAW DFT code. That relaxed the cell's atoms again at its volume, to 0.003 eV/Å, and found its force constants by perturbation theory, at 500 eV and Γ. They were interpolated to 4×4×4 wavevectors, with the long-ranged forces of the Born charges. A mode's diffusivity sums its couplings to the others by the heat flux, and we gave that sum's delta function a Gaussian's standard deviation of 0.99 meV, which is four spacings of the lower half of the modes. The modes have Bose–Einstein statistics, and the structure is frozen at every temperature. Anharmonicity, the long free paths of sound waves, any electrons' heat and a film's interfaces are left out.", "known_error": "It usually reads low, and it failed its check on films. For about 55 bulk oxide glasses at room temperature, it gave a median 0.8 of the measured value, and 0.65 to 1.1 for eight in ten. About a quarter of those were measured as diffusivities, which we multiplied by our own heat capacities. For 19 oxide and nitride films the median was 0.8 too, but that range was 0.5 to 1.6, and it predicted the changes between one laboratory's films no better than assuming none. In–Zn and In–Ga–Zn oxides read 0.45 to 0.75, and no oxide of Hf or Zr could be checked. Other temperatures are nearly unchecked, and the cold values can be much lower still, as Si₃N₄'s was at 100 K.", "at_300_k_w_per_m_k": 0.642, "along_x_y_and_z_at_300_k_w_per_m_k": [0.656, 0.598, 0.671], "by_temperature_w_per_m_k": {"100 K": 0.315, "150 K": 0.44, "200 K": 0.531, "250 K": 0.595, "300 K": 0.642, "400 K": 0.7, "500 K": 0.733, "600 K": 0.752}}, "dielectric_response": {"method": "Perturbation theory in r²SCAN+rVV10 by our DFT code, on a shifted 2×2×2 mesh, with the ions' part from the harmonic modes at Γ. One soft mode can dominate that part in a cell.", "known_error": "These weren't themselves checked against measurements. In 356 oxide cells both constants were a median 2% above those of a method in VASP, whose static constant erred by about 25% against measured oxides. That one was 1.6 to 1.8 times too high for five of nine films with much La or Zr, and only 0.4 to 0.6 of the four highest measured constants, those of Nb₂O₅, SrTa₂O₆, LaLuO₃ and a bismuth borate.", "electronic_dielectric_constant": 5.17, "static_dielectric_constant": 28.4, "mean_born_charges_e": {"Nb": 5.56, "O": -2.62, "Pb": 3.36, "Ti": 4.86}}, "run_times": ["r²SCAN+rVV10 relaxation, perturbation theory with a field and Allen–Feldman sums in our DFT code (101 atoms): 864 s on 16 vCPUs (AMD EPYC)."]}